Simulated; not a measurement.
{"formula": "Sm4Ge3S12", "space_group": "R3c", "property": "band gap", "method": {"name": "HSE06, without phonons or spin–orbit coupling", "program": "our DFT code", "known_error": "In our tests on six semiconductors with 4f electrons in the core, HSE06's gap was narrower than the measured one, mostly an edge of absorption, by 0.35 eV on average and by up to 0.6."}, "notes": ["HSE06's band edges were sought on its k-mesh, at points where the ground state's bands lie at or near their edges, and where its own levels pointed to a narrower gap. So a place that symmetry doesn't fix is usually taken from those bands, and is only rough.", "Real 4f levels can lie within the gap, and absorb light below it.", "Coordinates of k are in the reciprocal axes of the conventional cell.", "The remaining notes are on the crystal's structure and ground state.", "Sm is calculated as trivalent, with its 4f electrons held in the core, so their moment and levels are left out. Its PAW file is pslibrary's, regenerated with an added f projector that was set by agreement with VASP.", "Sm's empty 4f level may really lie below the conduction band, and narrow the gap."], "structure": {"cell": {"a": 19.312, "c": 7.896}, "sites": [["Sm", "6a", 0, 0, 0], ["Sm", "18b", 0.0064, 0.2345, 0.2154], ["Ge", "18b", 0.1467, 0.4678, 0.3299], ["S", "18b", 0.0633, 0.3927, 0.5317], ["S", "18b", 0.0884, 0.2023, 0.505], ["S", "18b", 0.1231, 0.0592, 0.2498], ["S", "18b", 0.1516, 0.3789, 0.1637]], "relaxed_in": "r²SCAN", "starting_structure": "a calculated one from the Materials Project"}, "values": {"band_gap_eV": 2.94, "gap_type": "indirect", "valence_top_at": "Γ", "conduction_bottom_at": "near k = (0, 0.67, 0.05)", "least_direct_gap_eV": 3.0, "least_direct_gap_at": "near k = (0.33, 0.08, 0)"}, "ground_state": {"method": "r²SCAN", "program": "our DFT code", "energy_above_hull_meV_per_atom": 0, "band_gap_eV": 2.37, "magnetic_order_without_4f_moments": "none"}, "notes_on_the_results": {"notes": ["At their nearest, the two edges' k-points lie 0.25 Å⁻¹ apart."]}, "run_times": {"this_property": ["Our DFT code, HSE06 single point with band energies (38 atoms, 3×3×3 k-mesh, bands at 5 k-points): 15 min on 32 vCPUs (AMD EPYC)."]}}